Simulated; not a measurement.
{"formula": "MgCd2S3", "space_group": "Imm2", "property": "Bader charges", "method": {"name": "r²SCAN, with Bader's analysis of the density", "program": "our DFT code", "known_error": "In our tests on over 100 crystals, our DFT code's and VASP's mean charges of an element differed by 0.01 e in the median, and by about 0.3 e at most, in perchlorates, where our DFT code's match a calculation with all the electrons."}, "notes": ["Sites are numbered by element in the order of the structure's list, and are given only where an element's atoms differ by 0.05 e or more.", "A Bader charge is not an oxidation state: in a salt it's usually smaller, and in an alloy it also counts how the atoms share the space.", "Our own script averages the atoms' charges, and gives any maximum of the density on a bond between two like atoms of a non-metal or metalloid to those atoms.", "The remaining notes are on the crystal's structure and ground state.", "The gap in r²SCAN is typically 20 to 30% too narrow, by our tests."], "values": {"mean_charges_e": {"Mg": 1.68, "Cd": 0.94, "S": -1.18}, "charges_of_unlike_sites_e": {"S1": -1.3, "S2": -1.12}, "mean_basin_volumes_Å3": {"Mg": 6.4, "Cd": 20.6, "S": 33.0}}, "structure": {"cell": {"a": 4.107, "b": 12.308, "c": 5.796}, "sites": [["Mg", "2a", 0, 0, 0], ["Cd", "4d", 0, 0.3347, 0.0031], ["S", "2b", 0, 0.5, 0.2676], ["S", "4d", 0, 0.162, 0.2444]], "relaxed_in": "r²SCAN", "starting_structure": "a calculated one from the Alexandria database"}, "ground_state": {"method": "r²SCAN", "program": "our DFT code", "energy_above_hull_meV_per_atom": 12, "magnetic_order": "none"}, "run_times": {"this_property": ["Our DFT code, r²SCAN single point with Bader charges (6 atoms, 243 k-points): 8 s on 4 vCPUs (AMD EPYC)."]}}